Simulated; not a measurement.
{"material": "amorphous SiO₂/largely crystalline HfO₂ with an oxide layer of 75% Ag and 25% Be", "family": "dipole layers between amorphous silica and largely crystalline hafnia", "design": {"dopant": "Be", "codopant": "Ag", "share": 75}, "added_cations_1e14_per_cm2": {"Ag": 5.44, "Be": 1.81}, "method": "Learned potentials made this structure. NEP89 quenched the two films, and PET-MAD relaxed them, and then, with every mass set to 25 u, melted the middle of the stack at 5000 K, held it at 3200 K for 4.5 ps, cooled it to 1400 K in 9 ps and then to 100 K, and relaxed it. r²SCAN at 500 eV (PAW, Γ point, dipole correction) then relaxed it for up to 12 steps, towards 0.12 eV/Å. Atoms tagged 0 stayed where the potentials put them, and those tagged 2 moved as one body. The undoped stacks' and crystalline oxides' values were calculated beforehand in the DFT code, with the same PAW files. A threshold shift is the vacuum step of a blank, which is the same stack with a layer of HfO₂, less this stack's.", "check_against_measurements": "This method missed its check: for six elements, differences between mean shifts were 0.32 V off, where 0.25 was allowed and predicting no change gives 0.44. That supports a large change's direction, and not its size. The other quantities are unchecked. No measured shift was compared for Ag. No measured shift was compared for Be.", "limits": "There is no silicon channel, gate metal or fixed charge, and the layer was put at the interface by hand. The potentials have no explicit long-range electrostatics. PET-MAD's energies favour large dipoles more than r²SCAN's do, so it probably exaggerates differences between layers. The slab's free faces can set its gap. The melt's height is fixed by an assumed volume for each oxide, which the added thickness mostly repeats.", "note": "This is one small glass. Its step scatters from glass to glass by 0.6 to 1.2 V, depending on the layer, so only the mean of many is a prediction. A state's shares are as the DFT code divides it among the atoms, and another division would give other shares.", "zero_of_the_shifts": "The blank only adds HfO₂ to HfO₂, which should shift nothing, yet its vacuum step lies 0.26 ± 0.05 V from that of the stack with no layer, for an unknown cause. So the zero of these shifts is unsure by about that much, and those from the blank were mostly more negative than the measured ones.", "threshold_shift_of_all_cells_V": {"mean": -0.872, "standard_error": 0.078, "cells": 122, "mean_from_the_stack_with_no_layer": -0.612}, "r2SCAN": {"vacuum_step_hafnia_less_silica_eV": -0.891, "slab_gap_eV": 1.99, "highest_filled_state_shares": {"O": 0.42, "Si": 0.01, "Hf": 0.01, "Be": 0.01, "Ag": 0.55}, "lowest_empty_state_shares": {"O": 0.36, "Si": 0.01, "Hf": 0.05, "Be": 0.0, "Ag": 0.58}, "threshold_shift_V": 0.094, "largest_force_left_eV_per_angstrom": 0.1, "dopants": {"Ag": {"effective_coordination_number": 2.27, "oxygen_bond_angstrom": 2.192, "share_of_its_oxygens_on_Si": 0.36, "share_of_its_oxygens_on_Hf": 0.73}, "Be": {"effective_coordination_number": 2.97, "oxygen_bond_angstrom": 1.542, "share_of_its_oxygens_on_Si": 0.17, "share_of_its_oxygens_on_Hf": 0.83}}, "Si_O_Si_bridges": 44, "oxygens_on_one_Si": 8, "O_O_bonds": 0}, "structure_from_the_learned_potentials": {"cell_angstrom": [10.5, 10.5, 28.0], "elements": "O Si O O Si O O O Si O O O Si Si O O Si O O Si Si Si O O O O O O O Si Si O O Si O Si Si O Si O O O O O O O Si O O Si O Si O Si O Si O O O Si O O O Si O O Si Si O O O O O O Hf O O Hf O Hf O Hf O O Hf O O O O O O Hf O O Hf Hf O O Hf O Hf O O O O O O Hf Hf Hf O Hf O Hf Hf O Hf O O O O Hf O O O Hf Hf O O Hf O O O Hf O O Hf O O O Hf O O O Be Be O Ag O Ag O Ag Ag Ag Ag O O", "tags": "1110100111100111100000000110110111001101000010001111101001101001000010112221222212112121221121211111221121111122211211221122122112221211122212211111111111111", "positions_angstrom": [[0.276, 8.098, 12.502], [0.731, 8.043, 14.042], [5.967, 6.168, 9.054], [5.727, 4.44, 7.261], [4.169, 8.096, 11.636], [9.86, 3.636, 5.862], [4.069, 10.345, 7.6], [5.645, 7.874, 12.284], [0.938, 2.082, 13.046], [6.891, 3.883, 9.641], [3.675, 9.625, 11.775], [3.89, 1.062, 5.258], [5.192, 7.603, 6.046], [6.076, 1.144, 10.898], [8.815, 2.17, 8.896], [3.176, 5.83, 9.114], [1.579, 6.117, 9.241], [2.062, 2.992, 5.61], [9.553, 6.292, 6.019], [6.739, 4.906, 8.419], [4.602, 10.347, 6.055], [10.162, 10.208, 6.487], [0.714, 2.523, 7.798], [4.682, 3.587, 5.173], [3.867, 2.398, 7.516], [7.985, 8.74, 12.962], [2.351, 1.326, 12.494], [0.279, 1.008, 5.69], [10.124, 1.221, 12.877], [8.474, 8.608, 9.318], [3.622, 2.554, 5.896], [1.157, 7.413, 10.145], [5.037, 1.808, 11.929], [6.964, 8.659, 11.724], [6.201, 0.14, 6.222], [4.479, 6.776, 8.889], [0.466, 8.646, 10.973], [0.526, 2.059, 10.209], [4.22, 1.172, 8.542], [3.182, 0.987, 9.823], [7.399, 4.626, 5.285], [4.439, 8.884, 5.348], [8.222, 4.952, 7.732], [5.248, 6.187, 5.251], [5.64, 1.309, 9.324], [1.017, 6.368, 7.727], [5.783, 4.693, 5.669], [9.318, 7.638, 8.355], [0.982, 4.768, 9.891], [0.344, 3.605, 10.786], [1.358, 9.966, 10.874], [2.687, 0.292, 11.225], [4.636, 0.018, 14.084], [8.778, 4.847, 6.186], [7.492, 7.893, 10.389], [7.301, 9.563, 6.725], [8.658, 9.953, 5.946], [0.986, 3.538, 12.252], [3.314, 6.982, 12.476], [10.303, 7.266, 7.111], [7.49, 1.924, 11.146], [10.142, 0.188, 8.041], [4.367, 7.405, 7.416], [8.132, 2.983, 10.116], [7.586, 9.566, 8.328], [0.325, 8.695, 6.457], [10.347, 1.604, 8.809], [0.586, 2.57, 6.182], [9.242, 3.883, 10.868], [6.732, 8.081, 6.323], [9.589, 9.209, 10.33], [4.295, 7.891, 10.04], [8.869, 9.479, 20.812], [5.37, 6.756, 21.011], [1.871, 8.23, 22.397], [3.433, 8.326, 18.5], [3.612, 1.834, 22.821], [0.116, 0.394, 21.291], [5.363, 4.227, 20.815], [0.117, 5.643, 21.298], [9.916, 2.814, 18.145], [5.372, 8.23, 22.402], [3.587, 5.566, 19.175], [2.205, 10.463, 16.976], [7.118, 0.392, 21.298], [1.296, 6.511, 14.526], [7.116, 1.832, 22.826], [7.49, 2.896, 18.827], [0.12, 9.525, 22.764], [1.868, 6.756, 21.009], [1.843, 9.137, 14.387], [8.932, 4.44, 18.693], [1.866, 1.506, 21.005], [3.619, 0.273, 19.188], [8.864, 2.979, 22.402], [1.709, 9.506, 18.65], [5.838, 7.821, 17.779], [4.851, 10.306, 16.891], [5.644, 3.872, 18.674], [3.889, 7.44, 15.507], [1.864, 2.978, 22.398], [7.123, 9.526, 22.774], [9.188, 5.609, 16.926], [3.859, 4.141, 14.062], [3.619, 7.086, 22.821], [3.34, 1.602, 15.417], [5.53, 2.319, 17.247], [3.236, 6.018, 14.177], [3.662, 1.558, 17.56], [4.591, 2.143, 13.845], [0.116, 1.831, 22.822], [3.618, 5.643, 21.296], [8.869, 6.756, 21.01], [3.459, 9.759, 15.412], [2.088, 4.287, 18.642], [8.867, 1.509, 21.009], [0.389, 6.624, 16.648], [7.975, 0.995, 16.7], [3.622, 9.528, 22.773], [0.121, 7.084, 22.825], [0.274, 5.298, 19.106], [8.722, 1.242, 18.603], [5.375, 9.477, 20.816], [5.368, 1.505, 21.012], [7.132, 5.381, 19.185], [8.871, 8.23, 22.399], [7.117, 5.641, 21.299], [2.156, 5.694, 17.016], [0.572, 8.091, 17.861], [3.617, 0.392, 21.295], [7.107, 4.274, 22.776], [1.874, 9.477, 20.812], [5.287, 5.108, 17.165], [5.364, 2.98, 22.401], [7.022, 0.122, 19.151], [0.035, 0.252, 19.117], [5.31, 9.504, 18.675], [8.858, 4.229, 20.818], [7.121, 7.082, 22.827], [1.864, 4.227, 20.815], [4.116, 6.676, 17.486], [0.109, 4.274, 22.772], [3.613, 4.277, 22.773], [2.074, 2.904, 17.133], [6.594, 1.774, 16.245], [2.097, 2.503, 15.663], [6.445, 10.113, 11.22], [8.834, 9.584, 16.075], [6.38, 2.116, 14.731], [8.199, 1.742, 13.547], [10.056, 7.999, 15.203], [6.695, 9.936, 14.303], [7.714, 7.33, 14.619], [9.856, 1.769, 15.736], [7.547, 6.854, 17.277], [1.06, 2.562, 14.604], [3.749, 3.024, 18.981]]}, "structure_after_r2SCAN": {"cell_angstrom": [10.5, 10.5, 28.0], "elements": "O Si O O Si O O O Si O O O Si Si O O Si O O Si Si Si O O O O O O O Si Si O O Si O Si Si O Si O O O O O O O Si O O Si O Si O Si O Si O O O Si O O O Si O O Si Si O O O O O O Hf O O Hf O Hf O Hf O O Hf O O O O O O Hf O O Hf Hf O O Hf O Hf O O O O O O Hf Hf Hf O Hf O Hf Hf O Hf O O O O Hf O O O Hf Hf O O Hf O O O Hf O O Hf O O O Hf O O O Be Be O Ag O Ag O Ag Ag Ag Ag O O", "tags": "1110100111100111100000000110110111001101000010001111101001101001000010112221222212112121221121211111221121111122211211221122122112221211122212211111111111111", "positions_angstrom": [[0.393, 8.154, 12.501], [0.967, 8.127, 14.0], [5.967, 6.166, 9.051], [5.727, 4.44, 7.261], [4.221, 8.125, 11.614], [9.86, 3.636, 5.862], [4.069, 10.345, 7.6], [5.688, 7.913, 12.281], [1.128, 2.174, 13.03], [6.896, 3.884, 9.642], [3.72, 9.65, 11.743], [3.89, 1.062, 5.258], [5.192, 7.603, 6.046], [6.138, 1.15, 10.841], [8.83, 2.21, 8.849], [3.181, 5.835, 9.125], [1.584, 6.124, 9.232], [2.062, 2.992, 5.61], [9.553, 6.292, 6.019], [6.739, 4.906, 8.419], [4.602, 10.347, 6.055], [10.162, 10.208, 6.487], [0.714, 2.523, 7.798], [4.682, 3.587, 5.173], [3.867, 2.398, 7.516], [8.077, 8.781, 12.888], [2.466, 1.382, 12.426], [0.279, 1.008, 5.69], [10.353, 1.234, 12.995], [8.489, 8.615, 9.316], [3.622, 2.554, 5.896], [1.172, 7.419, 10.133], [5.133, 1.897, 11.84], [7.003, 8.683, 11.708], [6.201, 0.14, 6.222], [4.479, 6.776, 8.889], [0.51, 8.669, 10.956], [0.507, 2.054, 10.214], [4.22, 1.172, 8.542], [3.193, 1.02, 9.807], [7.399, 4.626, 5.285], [4.439, 8.884, 5.348], [8.222, 4.952, 7.732], [5.248, 6.187, 5.251], [5.666, 1.298, 9.277], [1.017, 6.368, 7.727], [5.783, 4.693, 5.669], [9.318, 7.638, 8.355], [0.964, 4.769, 9.834], [0.35, 3.615, 10.751], [1.398, 9.989, 10.828], [2.726, 0.309, 11.201], [4.859, 0.128, 13.947], [8.778, 4.847, 6.186], [7.51, 7.89, 10.378], [7.301, 9.563, 6.725], [8.658, 9.953, 5.946], [1.044, 3.588, 12.186], [3.37, 7.008, 12.442], [10.303, 7.266, 7.111], [7.577, 1.882, 11.095], [10.142, 0.188, 8.041], [4.367, 7.405, 7.416], [8.154, 2.994, 10.091], [7.586, 9.566, 8.328], [0.325, 8.695, 6.457], [10.347, 1.604, 8.809], [0.586, 2.57, 6.182], [9.251, 3.895, 10.863], [6.732, 8.081, 6.323], [9.617, 9.21, 10.325], [4.329, 7.911, 10.02], [9.231, 9.574, 20.682], [5.732, 6.851, 20.881], [2.232, 8.325, 22.267], [3.796, 8.426, 18.39], [3.973, 1.929, 22.69], [0.478, 0.489, 21.16], [5.725, 4.322, 20.684], [0.478, 5.738, 21.168], [10.27, 2.884, 18.048], [5.734, 8.324, 22.271], [3.946, 5.667, 19.043], [2.541, 10.538, 16.86], [7.479, 0.487, 21.168], [1.495, 6.593, 14.493], [7.477, 1.927, 22.696], [7.831, 2.978, 18.708], [0.482, 9.62, 22.634], [2.229, 6.85, 20.879], [2.124, 9.19, 14.278], [9.27, 4.509, 18.583], [2.228, 1.601, 20.875], [3.978, 0.375, 19.056], [9.226, 3.074, 22.272], [2.047, 9.594, 18.538], [6.186, 7.915, 17.656], [5.193, 10.4, 16.739], [5.978, 3.97, 18.551], [4.183, 7.556, 15.396], [2.226, 3.073, 22.268], [7.485, 9.62, 22.644], [9.519, 5.621, 16.79], [4.106, 4.242, 14.011], [3.981, 7.181, 22.69], [3.621, 1.71, 15.32], [5.842, 2.423, 17.139], [3.445, 6.09, 14.166], [3.98, 1.658, 17.442], [4.849, 2.252, 13.768], [0.478, 1.926, 22.692], [3.979, 5.738, 21.166], [9.23, 6.851, 20.88], [3.747, 9.821, 15.3], [2.444, 4.394, 18.516], [9.228, 1.604, 20.878], [0.703, 6.689, 16.594], [8.269, 1.172, 16.575], [3.984, 9.623, 22.642], [0.483, 7.178, 22.695], [0.626, 5.406, 18.941], [9.047, 1.297, 18.465], [5.737, 9.571, 20.686], [5.729, 1.6, 20.882], [7.481, 5.467, 19.056], [9.232, 8.324, 22.268], [7.478, 5.736, 21.169], [2.52, 5.783, 16.851], [0.949, 8.151, 17.791], [3.978, 0.487, 21.165], [7.469, 4.369, 22.645], [2.235, 9.572, 20.681], [5.629, 5.212, 17.041], [5.726, 3.075, 22.27], [7.371, 0.21, 19.015], [0.393, 0.342, 18.99], [5.657, 9.6, 18.535], [9.22, 4.323, 20.687], [7.483, 7.177, 22.696], [2.226, 4.322, 20.685], [4.46, 6.789, 17.369], [0.471, 4.369, 22.641], [3.974, 4.372, 22.642], [2.375, 3.004, 17.039], [6.894, 1.884, 16.143], [2.417, 2.636, 15.564], [6.467, 10.119, 11.179], [9.356, 10.033, 15.69], [6.636, 2.238, 14.632], [8.451, 1.772, 13.57], [10.341, 8.176, 15.201], [6.907, 10.02, 14.342], [8.034, 7.499, 14.616], [10.103, 2.467, 15.764], [7.851, 6.846, 17.155], [1.386, 2.786, 14.513], [4.079, 3.126, 18.862]]}, "run_times": ["melt and quench of 2 cells with the learned potential PET-MAD, 64 runs (157 atoms): 2,013 to 5,368 s each on 4 vCPUs (AMD EPYC, Intel Xeon).", "r²SCAN relaxation, 124 runs (157 atoms): 107 to 749 s each on 16 vCPUs (AMD EPYC, Intel Xeon).", "HSE06 single point, 4 runs (157 atoms): 592 to 692 s each on 16 vCPUs (AMD EPYC)."]}